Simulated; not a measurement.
{"formula": "ScZr2Sn", "space_group": "P4/mmm", "property": "a calculation that gave no result", "of": {"calculation": "magnetocrystalline anisotropy", "settings": {"functional": "r2SCAN", "self-consistent": false}}, "method": {"name": "magnetocrystalline anisotropy, for the crystal as relaxed in r²SCAN", "program": "dft"}, "caution": "The crystal's structure or ground state is in some doubt; see the notes after the results.", "structure": {"cell": {"a": 4.432, "c": 4.549}, "sites": [["Sc", "1a", 0, 0, 0], ["Zr", "2e", 0, 0.5, 0.5], ["Sn", "1c", 0.5, 0.5, 0]], "relaxed_in": "r²SCAN", "starting_structure": "a calculated one from the Alexandria database"}, "ground_state": {"method": "r²SCAN", "program": "dft", "energy_above_hull_meV_per_atom": 72, "magnetic_order": "antiferromagnetic", "kind_of_order_is_decided_in_this_method": false}, "notes_on_the_results": {"notes": ["The anisotropy is not settled, since the spins' response to spin–orbit coupling could not be solved.", "The remaining notes are on the crystal's structure and ground state.", "Another structure of this formula, one from Alexandria in space group Cmcm, lies 62 meV per atom below the crystal.", "The magnetic order is undecided, since the lowest states are too close to rank with confidence. DFT often gives a metal weak moments that the real one lacks, so this one's may not be real."]}, "run_times": {"this_calculation": ["r²SCAN single point with force-theorem magnetic anisotropy, stopped by an error (8 atoms, 216 k-points, spin-polarised): 29 s on 16 vCPUs (Intel Xeon)."]}}